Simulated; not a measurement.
{"formula": "CuZn2InSe4", "space_group": "I-42m", "property": "quasiparticle band gap", "method": {"name": "G₀W₀ from r²SCAN with the DFT code's correction for the incomplete basis, without phonons or spin–orbit coupling, but for the values that name the coupling", "program": "The DFT code, with the basis correction from", "known_error": "In our tests on 40 compounds of Cu, G₀W₀ from r²SCAN with the basis correction and the self-energy's diagonal alone missed 26 measured band gaps by 0.3 eV on average (by 14% in the median) and by 0.8 at worst, and was too wide in 6 and too narrow in 20. It lay from 0.19 eV below to 0.78 eV above the 14 measured optical gaps, which excitons can lower, and differed from them by 7% in the median. Spin–orbit coupling was included in those tests."}, "notes": ["For the gap with spin–orbit coupling, each band edge is moved as the coupling moves it in r²SCAN."], "values": {"band_gap_eV": 1.5, "gap_type": "direct", "valence_top_at": "Γ", "conduction_bottom_at": "Γ", "least_direct_gap_eV": 1.5, "numerical_error_eV": 0.25, "quasiparticle_weight_at_valence_top": 0.71, "quasiparticle_weight_at_conduction_bottom": 0.79, "gap_between_the_same_states_in_r²SCAN_eV": 0.71, "gap_between_the_same_states_with_bare_exchange_eV": 8.7, "band_gap_with_spin_orbit_eV": 1.44, "least_direct_gap_with_spin_orbit_eV": 1.44}, "structure": {"cell": {"a": 5.735, "c": 11.497}, "sites": [["Cu", "2a", 0, 0, 0], ["Zn", "4d", 0, 0.5, 0.25], ["In", "2b", 0, 0, 0.5], ["Se", "8i", 0.2356, 0.2356, 0.1284]], "relaxed_in": "r²SCAN", "starting_structure": "a calculated one from the Materials Project"}, "ground_state": {"method": "r²SCAN", "program": "dft", "energy_above_hull_meV_per_atom": 5, "band_gap_eV": 0.71, "magnetic_order": "none"}, "notes_on_the_results": {"notes": ["On 147 k-points, with the screening and the empty bands cut off at 100 eV, G₀W₀'s gap is an unconverged 1.11 eV between the final edge states. Extrapolating the mesh, from 75 and 147 points, changes that by +0.04 eV. The DFT code's own correction for the incomplete basis, taken from two further runs on that finer mesh, one without it and one with it and with the program's own choice of bands and screening cutoff, changes it by +0.34 eV. The numerical error is about ±0.25 eV, mostly from the basis. The basis's share of that error isn't measured for this crystal, but is taken as 40% of the correction, and at least 0.25 eV.", "The compact d levels of Cu and Zn converge very slowly with the basis in GW, so where they form a band edge, the gap rests on the DFT code's correction for that basis, and may be off by a few tenths of an eV. Its accuracy isn't established for Zn, where the error may be larger.", "As is usual, this G₀W₀ takes only the self-energy's diagonal, and linearises the quasiparticle equation. The weights Z are from the runs without the basis correction.", "The DFT code gives the quasiparticle levels and their correction for the basis, and our own scripts extrapolate them in k-points and interpolate them onto a denser mesh of k-points."]}, "run_times": {"this_property": ["G₀W₀@r²SCAN quasiparticle energies with their ground state (8 atoms, 32 k-points, 489 bands, 100 eV screening cutoff): 37 s on 4 vCPUs (AMD EPYC).", "G₀W₀@r²SCAN quasiparticle energies with their ground state (8 atoms, 75 k-points, 489 bands, 100 eV screening cutoff): 16 s on 16 vCPUs (AMD EPYC).", "G₀W₀@r²SCAN quasiparticle energies with their ground state (8 atoms, 147 k-points, 489 bands, 100 eV screening cutoff): 44 s on 60 vCPUs (AMD EPYC).", "r²SCAN single point with band energies (8 atoms, 147 k-points, bands at 24 k-points): 25 s on 4 vCPUs (Intel Xeon 6975P-C).", "G₀W₀@r²SCAN quasiparticle energies without the basis correction, with their ground state (8 atoms, 147 k-points, 489 bands, 100 eV screening cutoff): 3.7 min on 4 vCPUs (Intel Xeon).", "G₀W₀@r²SCAN quasiparticle energies with the basis correction, with their ground state (8 atoms, 147 k-points, 314 bands, 100 eV screening cutoff): 4.3 min on 4 vCPUs (Intel Xeon).", "r²SCAN+SOC single point with band energies (8 atoms, 75 k-points, with a search for the band edges over many further k-points): 32 s on 4 vCPUs (AMD EPYC 9R45).", "Together these used 87 vCPU-minutes."]}}